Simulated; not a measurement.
{"material": "amorphous Ba₂In₂O₅ on 4H-SiC", "family": "amorphous insulators on GaN and silicon carbide", "design": {"channel": "4H-SiC", "host": "In", "guest": "Ba", "share": 0.5, "nitrogen": 0}, "what": "one periodic stack of amorphous Ba₂In₂O₅ and 4H-SiC(0001), with two interfaces", "formula": "Ba22In22C120H24O67Si120", "method": "Quenched from the melt with the learned potential PET-MAD, and partly relaxed in r²SCAN with the channel's inner planes held. The barriers use this stack's line-up, HSE06 edges for the channel, and dielectric-dependent PBE0 edges for the vibrating glass. The channel is two mirrored halves, whose backs are capped with hydrogen and face each other across a gap.", "check_against_measurements": {"summary": "Barriers for holes were compared with 18 photoemission values from three groups, mostly of simple oxides on GaN. A change of insulator within one group's values was 0.63 eV off, against 1.03 eV for predicting no change, but among the metal oxides alone it was hardly better than predicting no change. Barriers for electrons failed the same check (1.6 eV off, no better than no change), and oxynitrides, the interface's own dipole and the other properties are unchecked.", "properties": {"barrier for holes": {"bar": "missed, with an error in a change of 0.63 eV, where 0.5 was allowed and predicting no change gives 1.03", "least_change_taken_as_resolved": "0.65 eV"}}, "failed": {"barrier for electrons": "an error in a change of 1.63 eV, against a bar of 0.50 and 1.60 for predicting no change"}}, "caveats": ["The hybrid's gaps of these glasses can miss those of real films by about 2 eV either way. Silica's is 9.9 eV against a measured 8.9 (Afanas'ev and Stesmans, 2000), and MgO's barriers on GaN are 2.3 eV for holes and 0.1 for electrons, against a measured 1.2 and 2.8 (Supardan and colleagues, 2019)."], "caution": "Some of these results are doubtful; see the notes after them.", "quench_ps": 13.8, "barriers_ev": {"electrons": -1.739, "holes": 2.396}, "r2scan_gap_at_one_k_point_ev": 0.059, "largest_force_left_ev_angstrom": 0.202, "structure_from_learned_potential": {"lattice_angstrom": [[9.228, 5.328, 0.0], [-9.228, 5.328, 0.0], [0.0, 0.0, 49.566]], "sites_fractional": [["Si", 0.0001, 0.5012, 0.5527], ["Si", 0.1681, 0.8296, 0.5529], ["Si", 0.9985, 0.0027, 0.5516], ["Si", 0.1668, 0.3314, 0.5536], ["Si", 0.341, 0.6724, 0.553], ["Si", 0.3335, 0.1659, 0.5527], ["Si", 0.4979, 0.4997, 0.5538], ["Si", 0.6705, 0.8419, 0.5541], ["Si", 0.5046, 0.0057, 0.5539], ["Si", 0.668, 0.3407, 0.5543], ["Si", 0.8321, 0.6723, 0.5558], ["Si", 0.834, 0.1721, 0.5529], ["C", 0.1696, 0.6664, 0.5402], ["C", 0.3341, 0.9992, 0.5405], ["C", 0.1678, 0.1678, 0.5399], ["C", 0.3326, 0.5007, 0.5406], ["C", 0.5036, 0.8388, 0.5404], ["C", 0.4997, 0.3342, 0.5406], ["C", 0.666, 0.67, 0.5414], ["C", 0.8345, 0.005, 0.5397], ["C", 0.668, 0.1731, 0.5405], ["C", 0.8346, 0.5057, 0.5412], ["C", 0.0012, 0.8346, 0.541], ["C", 0.0022, 0.3354, 0.5402], ["Si", 0.1672, 0.6665, 0.5022], ["Si", 0.3335, 0.9997, 0.5024], ["Si", 0.167, 0.1671, 0.5021], ["Si", 0.3331, 0.5001, 0.5025], ["Si", 0.5007, 0.8343, 0.5024], ["Si", 0.5001, 0.3335, 0.5025], ["Si", 0.6666, 0.6673, 0.503], ["Si", 0.8331, 0.0006, 0.5021], ["Si", 0.6667, 0.1679, 0.5025], ["Si", 0.8332, 0.5011, 0.5028], ["Si", 0.9998, 0.8329, 0.5026], ["Si", 0.0005, 0.3337, 0.5023], ["C", 0.1667, 0.5, 0.4895], ["C", 0.3333, 0.8333, 0.4895], ["C", 0.1667, 1.0, 0.4895], ["C", 0.3333, 0.3333, 0.4895], ["C", 0.5, 0.6667, 0.4895], ["C", 0.5, 0.1667, 0.4895], ["C", 0.6667, 0.5, 0.4895], ["C", 0.8333, 0.8333, 0.4895], ["C", 0.6667, 1.0, 0.4895], ["C", 0.8333, 0.3333, 0.4895], ["C", 0.0, 0.6667, 0.4895], ["C", 0.0, 0.1667, 0.4895], ["Si", 0.1667, 0.5, 0.4513], ["Si", 0.3333, 0.8333, 0.4513], ["Si", 0.1667, 1.0, 0.4513], ["Si", 0.3333, 0.3333, 0.4513], ["Si", 0.5, 0.6667, 0.4513], ["Si", 0.5, 0.1667, 0.4513], ["Si", 0.6667, 0.5, 0.4513], ["Si", 0.8333, 0.8333, 0.4513], ["Si", 0.6667, 1.0, 0.4513], ["Si", 0.8333, 0.3333, 0.4513], ["Si", 0.0, 0.6667, 0.4513], ["Si", 0.0, 0.1667, 0.4513], ["C", 0.1667, 0.6667, 0.4386], ["C", 0.3333, 0.0, 0.4386], ["C", 0.1667, 0.1667, 0.4386], ["C", 0.3333, 0.5, 0.4386], ["C", 0.5, 0.8333, 0.4386], ["C", 0.5, 0.3333, 0.4386], ["C", 0.6667, 0.6667, 0.4386], ["C", 0.8333, 0.0, 0.4386], ["C", 0.6667, 0.1667, 0.4386], ["C", 0.8333, 0.5, 0.4386], ["C", 0.0, 0.8333, 0.4386], ["C", 0.0, 0.3333, 0.4386], ["Si", 0.1667, 0.6667, 0.4005], ["Si", 0.3333, 0.0, 0.4005], ["Si", 0.1667, 0.1667, 0.4005], ["Si", 0.3333, 0.5, 0.4005], ["Si", 0.5, 0.8333, 0.4005], ["Si", 0.5, 0.3333, 0.4005], ["Si", 0.6667, 0.6667, 0.4005], ["Si", 0.8333, 0.0, 0.4005], ["Si", 0.6667, 0.1667, 0.4005], ["Si", 0.8333, 0.5, 0.4005], ["Si", 0.0, 0.8333, 0.4005], ["Si", 0.0, 0.3333, 0.4005], ["C", 1.0, 0.5, 0.3879], ["C", 0.1667, 0.8333, 0.3879], ["C", 0.0, 0.0, 0.3879], ["C", 0.1667, 0.3333, 0.3879], ["C", 0.3333, 0.6667, 0.3879], ["C", 0.3333, 0.1667, 0.3879], ["C", 0.5, 0.5, 0.3879], ["C", 0.6667, 0.8333, 0.3879], ["C", 0.5, 1.0, 0.3879], ["C", 0.6667, 0.3333, 0.3879], ["C", 0.8333, 0.6667, 0.3879], ["C", 0.8333, 0.1667, 0.3879], ["Si", 1.0, 0.5, 0.3497], ["Si", 0.1667, 0.8333, 0.3497], ["Si", 0.0, 0.0, 0.3497], ["Si", 0.1667, 0.3333, 0.3497], ["Si", 0.3333, 0.6667, 0.3497], ["Si", 0.3333, 0.1667, 0.3497], ["Si", 0.5, 0.5, 0.3497], ["Si", 0.6667, 0.8333, 0.3497], ["Si", 0.5, 1.0, 0.3497], ["Si", 0.6667, 0.3333, 0.3497], ["Si", 0.8333, 0.6667, 0.3497], ["Si", 0.8333, 0.1667, 0.3497], ["C", 0.1667, 0.6667, 0.337], ["C", 0.3333, 0.0, 0.337], ["C", 0.1667, 0.1667, 0.337], ["C", 0.3333, 0.5, 0.337], ["C", 0.5, 0.8333, 0.337], ["C", 0.5, 0.3333, 0.337], ["C", 0.6667, 0.6667, 0.337], ["C", 0.8333, 0.0, 0.337], ["C", 0.6667, 0.1667, 0.337], ["C", 0.8333, 0.5, 0.337], ["C", 0.0, 0.8333, 0.337], ["C", 0.0, 0.3333, 0.337], ["H", 0.1667, 0.6667, 0.3154], ["H", 0.3333, 0.0, 0.3154], ["H", 0.1667, 0.1667, 0.3154], ["H", 0.3333, 0.5, 0.3154], ["H", 0.5, 0.8333, 0.3154], ["H", 0.5, 0.3333, 0.3154], ["H", 0.6667, 0.6667, 0.3154], ["H", 0.8333, 0.0, 0.3154], ["H", 0.6667, 0.1667, 0.3154], ["H", 0.8333, 0.5, 0.3154], ["H", 0.0, 0.8333, 0.3154], ["H", 0.0, 0.3333, 0.3154], ["Si", 0.0013, 0.5005, 0.9991], ["Si", 0.1651, 0.8361, 0.9979], ["Si", 0.9938, 0.9972, 0.9991], ["Si", 0.1675, 0.3333, 0.9992], ["Si", 0.3354, 0.6646, 0.9986], ["Si", 0.3318, 0.1671, 0.9986], ["Si", 0.5034, 0.5017, 0.0005], ["Si", 0.667, 0.8369, 0.0036], ["Si", 0.5, 0.0023, 0.9984], ["Si", 0.6671, 0.3332, 0.9991], ["Si", 0.8357, 0.6682, 0.0006], ["Si", 0.8319, 0.1687, 0.9991], ["C", 0.1683, 0.6685, 0.0118], ["C", 0.3331, 0.0015, 0.0121], ["C", 0.1648, 0.1652, 0.012], ["C", 0.3341, 0.499, 0.013], ["C", 0.4977, 0.8348, 0.0128], ["C", 0.4996, 0.3326, 0.0125], ["C", 0.6685, 0.6672, 0.0147], ["C", 0.8331, 0.0043, 0.0137], ["C", 0.6659, 0.1672, 0.0128], ["C", 0.8337, 0.4999, 0.0126], ["C", 0.0001, 0.8345, 0.0131], ["C", 0.0007, 0.3337, 0.0126], ["Si", 0.1671, 0.6672, 0.0498], ["Si", 0.3332, 0.0002, 0.0499], ["Si", 0.1664, 0.1662, 0.05], ["Si", 0.3331, 0.4997, 0.0504], ["Si", 0.4992, 0.8337, 0.0505], ["Si", 0.4997, 0.3328, 0.0503], ["Si", 0.6671, 0.6667, 0.0515], ["Si", 0.8335, 0.001, 0.051], ["Si", 0.6664, 0.1667, 0.0503], ["Si", 0.8335, 0.4999, 0.0504], ["Si", 0.0005, 0.8337, 0.0504], ["Si", 0.0002, 0.3334, 0.0502], ["C", 0.1667, 0.5, 0.0634], ["C", 0.3333, 0.8333, 0.0634], ["C", 0.1667, 1.0, 0.0634], ["C", 0.3333, 0.3333, 0.0634], ["C", 0.5, 0.6667, 0.0634], ["C", 0.5, 0.1667, 0.0634], ["C", 0.6667, 0.5, 0.0634], ["C", 0.8333, 0.8333, 0.0634], ["C", 0.6667, 1.0, 0.0634], ["C", 0.8333, 0.3333, 0.0634], ["C", 0.0, 0.6667, 0.0634], ["C", 0.0, 0.1667, 0.0634], ["Si", 0.1667, 0.5, 0.1016], ["Si", 0.3333, 0.8333, 0.1016], ["Si", 0.1667, 1.0, 0.1016], ["Si", 0.3333, 0.3333, 0.1016], ["Si", 0.5, 0.6667, 0.1016], ["Si", 0.5, 0.1667, 0.1016], ["Si", 0.6667, 0.5, 0.1016], ["Si", 0.8333, 0.8333, 0.1016], ["Si", 0.6667, 1.0, 0.1016], ["Si", 0.8333, 0.3333, 0.1016], ["Si", 0.0, 0.6667, 0.1016], ["Si", 0.0, 0.1667, 0.1016], ["C", 0.1667, 0.6667, 0.1143], ["C", 0.3333, 0.0, 0.1143], ["C", 0.1667, 0.1667, 0.1143], ["C", 0.3333, 0.5, 0.1143], ["C", 0.5, 0.8333, 0.1143], ["C", 0.5, 0.3333, 0.1143], ["C", 0.6667, 0.6667, 0.1143], ["C", 0.8333, 0.0, 0.1143], ["C", 0.6667, 0.1667, 0.1143], ["C", 0.8333, 0.5, 0.1143], ["C", 0.0, 0.8333, 0.1143], ["C", 0.0, 0.3333, 0.1143], ["Si", 0.1667, 0.6667, 0.1524], ["Si", 0.3333, 0.0, 0.1524], ["Si", 0.1667, 0.1667, 0.1524], ["Si", 0.3333, 0.5, 0.1524], ["Si", 0.5, 0.8333, 0.1524], ["Si", 0.5, 0.3333, 0.1524], ["Si", 0.6667, 0.6667, 0.1524], ["Si", 0.8333, 0.0, 0.1524], ["Si", 0.6667, 0.1667, 0.1524], ["Si", 0.8333, 0.5, 0.1524], ["Si", 0.0, 0.8333, 0.1524], ["Si", 0.0, 0.3333, 0.1524], ["C", 1.0, 0.5, 0.165], ["C", 0.1667, 0.8333, 0.165], ["C", 0.0, 0.0, 0.165], ["C", 0.1667, 0.3333, 0.165], ["C", 0.3333, 0.6667, 0.165], ["C", 0.3333, 0.1667, 0.165], ["C", 0.5, 0.5, 0.165], ["C", 0.6667, 0.8333, 0.165], ["C", 0.5, 1.0, 0.165], ["C", 0.6667, 0.3333, 0.165], ["C", 0.8333, 0.6667, 0.165], ["C", 0.8333, 0.1667, 0.165], ["Si", 1.0, 0.5, 0.2032], ["Si", 0.1667, 0.8333, 0.2032], ["Si", 0.0, 0.0, 0.2032], ["Si", 0.1667, 0.3333, 0.2032], ["Si", 0.3333, 0.6667, 0.2032], ["Si", 0.3333, 0.1667, 0.2032], ["Si", 0.5, 0.5, 0.2032], ["Si", 0.6667, 0.8333, 0.2032], ["Si", 0.5, 1.0, 0.2032], ["Si", 0.6667, 0.3333, 0.2032], ["Si", 0.8333, 0.6667, 0.2032], ["Si", 0.8333, 0.1667, 0.2032], ["C", 0.1667, 0.6667, 0.2159], ["C", 0.3333, 0.0, 0.2159], ["C", 0.1667, 0.1667, 0.2159], ["C", 0.3333, 0.5, 0.2159], ["C", 0.5, 0.8333, 0.2159], ["C", 0.5, 0.3333, 0.2159], ["C", 0.6667, 0.6667, 0.2159], ["C", 0.8333, 0.0, 0.2159], ["C", 0.6667, 0.1667, 0.2159], ["C", 0.8333, 0.5, 0.2159], ["C", 0.0, 0.8333, 0.2159], ["C", 0.0, 0.3333, 0.2159], ["H", 0.1667, 0.6667, 0.2375], ["H", 0.3333, 0.0, 0.2375], ["H", 0.1667, 0.1667, 0.2375], ["H", 0.3333, 0.5, 0.2375], ["H", 0.5, 0.8333, 0.2375], ["H", 0.5, 0.3333, 0.2375], ["H", 0.6667, 0.6667, 0.2375], ["H", 0.8333, 0.0, 0.2375], ["H", 0.6667, 0.1667, 0.2375], ["H", 0.8333, 0.5, 0.2375], ["H", 0.0, 0.8333, 0.2375], ["H", 0.0, 0.3333, 0.2375], ["Ba", 0.0841, 0.7013, 0.8598], ["O", 0.8304, 0.6826, 0.5886], ["O", 0.5788, 0.4756, 0.783], ["O", 0.1693, 0.8188, 0.5863], ["O", 0.783, 0.9256, 0.8681], ["Ba", 0.3243, 0.2859, 0.7977], ["Ba", 0.3692, 0.4697, 0.9283], ["O", 0.9978, 0.4952, 0.9667], ["O", 0.6165, 0.737, 0.9205], ["O", 0.1906, 0.7303, 0.8044], ["O", 0.5249, 0.5206, 0.9684], ["O", 0.5492, 0.1607, 0.7438], ["In", 0.6886, 0.2476, 0.836], ["O", 0.5413, 0.5616, 0.8678], ["O", 0.5581, 0.6331, 0.7066], ["In", 0.953, 0.8757, 0.7318], ["In", 0.4305, 0.988, 0.8697], ["O", 0.6583, 0.1086, 0.8692], ["O", 0.2446, 0.2669, 0.8884], ["O", 0.6756, 0.5326, 0.6515], ["O", 0.9645, 0.17, 0.9145], ["O", 0.1542, 0.9333, 0.642], ["In", 0.4977, 0.181, 0.9418], ["In", 0.8123, 0.0212, 0.6975], ["O", 0.7206, 0.4597, 0.7137], ["Ba", 0.3652, 0.8689, 0.6263], ["O", 0.841, 0.2782, 0.6418], ["In", 0.1066, 0.2645, 0.7351], ["O", 0.3658, 0.7609, 0.8713], ["O", 0.8341, 0.1811, 0.5856], ["O", 0.2975, 0.2658, 0.6748], ["Ba", 0.8315, 0.5225, 0.929], ["In", 0.635, 0.3811, 0.7525], ["Ba", 0.5889, 0.6732, 0.6179], ["O", 0.1249, 0.0795, 0.7244], ["Ba", 0.0776, 0.346, 0.6683], ["O", 0.2147, 0.5805, 0.642], ["In", 0.7308, 0.6227, 0.6884], ["O", 0.4404, 0.0235, 0.9126], ["O", 0.9745, 0.0552, 0.6711], ["Ba", 0.1152, 0.0297, 0.9282], ["O", 0.514, 0.0159, 0.5866], ["Ba", 0.0378, 0.4386, 0.8015], ["O", 0.5212, 0.2977, 0.8395], ["O", 0.5155, 0.1378, 0.6383], ["Ba", 0.6925, 0.0178, 0.9195], ["O", 0.8271, 0.6712, 0.9681], ["O", 0.9468, 0.7709, 0.6966], ["Ba", 0.0241, 0.3274, 0.8735], ["Ba", 0.8653, 0.0445, 0.6219], ["Ba", 0.4009, 0.7897, 0.7068], ["O", 0.3237, 0.1545, 0.5858], ["Ba", 0.7204, 0.5826, 0.8245], ["O", 0.9675, 0.8217, 0.8255], ["In", 0.6798, 0.1983, 0.6098], ["O", 0.82, 0.1643, 0.8187], ["O", 0.9951, 0.0083, 0.5848], ["O", 0.6669, 0.3309, 0.9666], ["O", 0.171, 0.3352, 0.9665], ["Ba", 0.7536, 0.125, 0.7637], ["O", 0.086, 0.2612, 0.7751], ["Ba", 0.4346, 0.3106, 0.6263], ["In", 0.3327, 0.0929, 0.7363], ["Ba", 0.2679, 0.7596, 0.9312], ["O", 0.83, 0.1703, 0.9666], ["In", 0.387, 0.901, 0.7902], ["O", 0.6688, 0.3536, 0.5874], ["In", 0.0746, 0.8306, 0.7918], ["O", 0.0038, 0.5016, 0.5858], ["O", 0.2355, 0.9743, 0.8674], ["O", 0.1637, 0.3224, 0.5871], ["In", 0.1465, 0.9805, 0.6031], ["O", 0.2257, 0.466, 0.715], ["O", 0.0622, 0.4901, 0.9121], ["O", 0.6179, 0.9599, 0.6809], ["O", 0.5036, 0.0066, 0.966], ["O", 0.9113, 0.2335, 0.7151], ["In", 0.3948, 0.4201, 0.7043], ["O", 0.7899, 0.9235, 0.7356], ["In", 0.6783, 0.9642, 0.8367], ["O", 0.5082, 0.0123, 0.8233], ["In", 0.6846, 0.7497, 0.9587], ["O", 0.9676, 0.9855, 0.9675], ["Ba", 0.6358, 0.2158, 0.682], ["O", 0.3504, 0.6616, 0.9666], ["O", 0.2946, 0.9709, 0.7012], ["In", 0.4489, 0.326, 0.8761], ["In", 0.724, 0.7317, 0.8863], ["O", 0.6805, 0.8629, 0.5865], ["O", 0.1594, 0.8432, 0.9659], ["O", 0.8687, 0.4514, 0.8425], ["O", 0.3317, 0.1738, 0.9657], ["Ba", 0.5883, 0.7003, 0.7626], ["Ba", 0.9785, 0.5479, 0.7286], ["O", 0.4615, 0.8445, 0.7577], ["In", 0.0043, 0.3284, 0.9431], ["O", 0.5747, 0.7586, 0.8182], ["Ba", 0.0559, 0.0369, 0.8561], ["O", 0.8337, 0.4016, 0.7667], ["O", 0.3524, 0.6794, 0.5863], ["O", 0.2414, 0.4413, 0.833], ["O", 0.4859, 0.4883, 0.5863], ["O", 0.5491, 0.3536, 0.9137], ["O", 0.9198, 0.7518, 0.8949], ["Ba", 0.9116, 0.5822, 0.6248], ["O", 0.2673, 0.0107, 0.7773], ["In", 0.178, 0.5024, 0.6038], ["In", 0.1554, 0.0271, 0.6792], ["In", 0.4097, 0.6316, 0.846], ["O", 0.936, 0.7321, 0.7603], ["O", 0.3902, 0.3165, 0.7404]]}, "structure_after_r2scan": {"lattice_angstrom": [[9.228, 5.328, 0.0], [-9.228, 5.328, 0.0], [0.0, 0.0, 49.566]], "sites_fractional": [["Si", 0.9998, 0.4997, 0.5526], ["Si", 0.1683, 0.8289, 0.5521], ["Si", 0.9979, 0.0019, 0.5511], ["Si", 0.167, 0.33, 0.5533], ["Si", 0.3382, 0.67, 0.5526], ["Si", 0.3323, 0.1636, 0.5526], ["Si", 0.4988, 0.4995, 0.5541], ["Si", 0.6678, 0.8366, 0.5541], ["Si", 0.5035, 0.0031, 0.5536], ["Si", 0.6678, 0.3389, 0.5541], ["Si", 0.8341, 0.6725, 0.5548], ["Si", 0.8334, 0.1691, 0.5528], ["C", 0.1678, 0.6643, 0.5399], ["C", 0.3342, 0.9981, 0.5402], ["C", 0.1673, 0.1664, 0.5397], ["C", 0.3327, 0.4995, 0.5406], ["C", 0.502, 0.836, 0.5403], ["C", 0.499, 0.3327, 0.5409], ["C", 0.6658, 0.6675, 0.5411], ["C", 0.8319, 0.0015, 0.5398], ["C", 0.6675, 0.1709, 0.5405], ["C", 0.8341, 0.5038, 0.5411], ["C", 0.0018, 0.8348, 0.5404], ["C", 0.0012, 0.3334, 0.5403], ["Si", 0.1671, 0.6662, 0.502], ["Si", 0.3339, 0.9998, 0.5022], ["Si", 0.1672, 0.1672, 0.5019], ["Si", 0.3334, 0.5, 0.5025], ["Si", 0.5007, 0.834, 0.5024], ["Si", 0.5002, 0.3334, 0.5026], ["Si", 0.6666, 0.667, 0.5029], ["Si", 0.8327, 0.0002, 0.5021], ["Si", 0.6668, 0.1678, 0.5025], ["Si", 0.8333, 0.5009, 0.5027], ["Si", 0.0002, 0.8333, 0.5023], ["Si", 0.0005, 0.3335, 0.5023], ["C", 0.1667, 0.5, 0.4895], ["C", 0.3333, 0.8333, 0.4895], ["C", 0.1667, 1.0, 0.4895], ["C", 0.3333, 0.3333, 0.4895], ["C", 0.5, 0.6667, 0.4895], ["C", 0.5, 0.1667, 0.4895], ["C", 0.6667, 0.5, 0.4895], ["C", 0.8333, 0.8333, 0.4895], ["C", 0.6667, 1.0, 0.4895], ["C", 0.8333, 0.3333, 0.4895], ["C", 0.0, 0.6667, 0.4895], ["C", 0.0, 0.1667, 0.4895], ["Si", 0.1667, 0.5, 0.4513], ["Si", 0.3333, 0.8333, 0.4513], ["Si", 0.1667, 1.0, 0.4513], ["Si", 0.3333, 0.3333, 0.4513], ["Si", 0.5, 0.6667, 0.4513], ["Si", 0.5, 0.1667, 0.4513], ["Si", 0.6667, 0.5, 0.4513], ["Si", 0.8333, 0.8333, 0.4513], ["Si", 0.6667, 1.0, 0.4513], ["Si", 0.8333, 0.3333, 0.4513], ["Si", 0.0, 0.6667, 0.4513], ["Si", 0.0, 0.1667, 0.4513], ["C", 0.1667, 0.6667, 0.4386], ["C", 0.3333, 0.0, 0.4386], ["C", 0.1667, 0.1667, 0.4386], ["C", 0.3333, 0.5, 0.4386], ["C", 0.5, 0.8333, 0.4386], ["C", 0.5, 0.3333, 0.4386], ["C", 0.6667, 0.6667, 0.4386], ["C", 0.8333, 0.0, 0.4386], ["C", 0.6667, 0.1667, 0.4386], ["C", 0.8333, 0.5, 0.4386], ["C", 0.0, 0.8333, 0.4386], ["C", 0.0, 0.3333, 0.4386], ["Si", 0.1667, 0.6667, 0.4005], ["Si", 0.3333, 0.0, 0.4005], ["Si", 0.1667, 0.1667, 0.4005], ["Si", 0.3333, 0.5, 0.4005], ["Si", 0.5, 0.8333, 0.4005], ["Si", 0.5, 0.3333, 0.4005], ["Si", 0.6667, 0.6667, 0.4005], ["Si", 0.8333, 0.0, 0.4005], ["Si", 0.6667, 0.1667, 0.4005], ["Si", 0.8333, 0.5, 0.4005], ["Si", 0.0, 0.8333, 0.4005], ["Si", 0.0, 0.3333, 0.4005], ["C", 1.0, 0.5, 0.3879], ["C", 0.1667, 0.8333, 0.3879], ["C", 0.0, 0.0, 0.3879], ["C", 0.1667, 0.3333, 0.3879], ["C", 0.3333, 0.6667, 0.3879], ["C", 0.3333, 0.1667, 0.3879], ["C", 0.5, 0.5, 0.3879], ["C", 0.6667, 0.8333, 0.3879], ["C", 0.5, 1.0, 0.3879], ["C", 0.6667, 0.3333, 0.3879], ["C", 0.8333, 0.6667, 0.3879], ["C", 0.8333, 0.1667, 0.3879], ["Si", 1.0, 0.5, 0.3497], ["Si", 0.1667, 0.8333, 0.3497], ["Si", 0.0, 0.0, 0.3497], ["Si", 0.1667, 0.3333, 0.3497], ["Si", 0.3333, 0.6667, 0.3497], ["Si", 0.3333, 0.1667, 0.3497], ["Si", 0.5, 0.5, 0.3497], ["Si", 0.6667, 0.8333, 0.3497], ["Si", 0.5, 1.0, 0.3497], ["Si", 0.6667, 0.3333, 0.3497], ["Si", 0.8333, 0.6667, 0.3497], ["Si", 0.8333, 0.1667, 0.3497], ["C", 0.1667, 0.6667, 0.337], ["C", 0.3333, 0.0, 0.337], ["C", 0.1667, 0.1667, 0.337], ["C", 0.3333, 0.5, 0.337], ["C", 0.5, 0.8333, 0.337], ["C", 0.5, 0.3333, 0.337], ["C", 0.6667, 0.6667, 0.337], ["C", 0.8333, 0.0, 0.337], ["C", 0.6667, 0.1667, 0.337], ["C", 0.8333, 0.5, 0.337], ["C", 0.0, 0.8333, 0.337], ["C", 0.0, 0.3333, 0.337], ["H", 0.1667, 0.6667, 0.3154], ["H", 0.3333, 0.0, 0.3154], ["H", 0.1667, 0.1667, 0.3154], ["H", 0.3333, 0.5, 0.3154], ["H", 0.5, 0.8333, 0.3154], ["H", 0.5, 0.3333, 0.3154], ["H", 0.6667, 0.6667, 0.3154], ["H", 0.8333, 0.0, 0.3154], ["H", 0.6667, 0.1667, 0.3154], ["H", 0.8333, 0.5, 0.3154], ["H", 0.0, 0.8333, 0.3154], ["H", 0.0, 0.3333, 0.3154], ["Si", 0.0009, 0.4985, 0.999], ["Si", 0.1651, 0.8367, 0.9982], ["Si", 0.986, 0.9885, 0.9995], ["Si", 0.1652, 0.3297, 0.9989], ["Si", 0.3329, 0.6615, 0.9983], ["Si", 0.329, 0.1654, 0.9986], ["Si", 0.5016, 0.5002, 0.0002], ["Si", 0.6641, 0.8354, 0.0078], ["Si", 0.4988, 0.0014, 0.9986], ["Si", 0.6643, 0.3296, 0.9991], ["Si", 0.8404, 0.6622, 0.0013], ["Si", 0.8295, 0.1676, 0.9995], ["C", 0.1674, 0.6677, 0.0111], ["C", 0.333, 0.0012, 0.0119], ["C", 0.1595, 0.16, 0.0111], ["C", 0.3327, 0.4966, 0.0123], ["C", 0.495, 0.832, 0.0124], ["C", 0.4983, 0.3321, 0.012], ["C", 0.6699, 0.6671, 0.0135], ["C", 0.8308, 0.0026, 0.014], ["C", 0.6642, 0.165, 0.0127], ["C", 0.8326, 0.4945, 0.0127], ["C", 0.999, 0.8317, 0.0133], ["C", 0.0001, 0.332, 0.0121], ["Si", 0.1667, 0.6666, 0.0497], ["Si", 0.3334, 0.0007, 0.05], ["Si", 0.1653, 0.1649, 0.0499], ["Si", 0.3321, 0.4983, 0.0503], ["Si", 0.4982, 0.8335, 0.0514], ["Si", 0.4989, 0.3321, 0.0502], ["Si", 0.6676, 0.6668, 0.0521], ["Si", 0.8338, 0.0017, 0.0519], ["Si", 0.6659, 0.1669, 0.0504], ["Si", 0.8338, 0.4986, 0.0506], ["Si", 0.001, 0.8333, 0.0508], ["Si", 0.0001, 0.3335, 0.0502], ["C", 0.1667, 0.5, 0.0634], ["C", 0.3333, 0.8333, 0.0634], ["C", 0.1667, 1.0, 0.0634], ["C", 0.3333, 0.3333, 0.0634], ["C", 0.5, 0.6667, 0.0634], ["C", 0.5, 0.1667, 0.0634], ["C", 0.6667, 0.5, 0.0634], ["C", 0.8333, 0.8333, 0.0634], ["C", 0.6667, 1.0, 0.0634], ["C", 0.8333, 0.3333, 0.0634], ["C", 0.0, 0.6667, 0.0634], ["C", 0.0, 0.1667, 0.0634], ["Si", 0.1667, 0.5, 0.1016], ["Si", 0.3333, 0.8333, 0.1016], ["Si", 0.1667, 1.0, 0.1016], ["Si", 0.3333, 0.3333, 0.1016], ["Si", 0.5, 0.6667, 0.1016], ["Si", 0.5, 0.1667, 0.1016], ["Si", 0.6667, 0.5, 0.1016], ["Si", 0.8333, 0.8333, 0.1016], ["Si", 0.6667, 1.0, 0.1016], ["Si", 0.8333, 0.3333, 0.1016], ["Si", 0.0, 0.6667, 0.1016], ["Si", 0.0, 0.1667, 0.1016], ["C", 0.1667, 0.6667, 0.1143], ["C", 0.3333, 0.0, 0.1143], ["C", 0.1667, 0.1667, 0.1143], ["C", 0.3333, 0.5, 0.1143], ["C", 0.5, 0.8333, 0.1143], ["C", 0.5, 0.3333, 0.1143], ["C", 0.6667, 0.6667, 0.1143], ["C", 0.8333, 0.0, 0.1143], ["C", 0.6667, 0.1667, 0.1143], ["C", 0.8333, 0.5, 0.1143], ["C", 0.0, 0.8333, 0.1143], ["C", 0.0, 0.3333, 0.1143], ["Si", 0.1667, 0.6667, 0.1524], ["Si", 0.3333, 0.0, 0.1524], ["Si", 0.1667, 0.1667, 0.1524], ["Si", 0.3333, 0.5, 0.1524], ["Si", 0.5, 0.8333, 0.1524], ["Si", 0.5, 0.3333, 0.1524], ["Si", 0.6667, 0.6667, 0.1524], ["Si", 0.8333, 0.0, 0.1524], ["Si", 0.6667, 0.1667, 0.1524], ["Si", 0.8333, 0.5, 0.1524], ["Si", 0.0, 0.8333, 0.1524], ["Si", 0.0, 0.3333, 0.1524], ["C", 1.0, 0.5, 0.165], ["C", 0.1667, 0.8333, 0.165], ["C", 0.0, 0.0, 0.165], ["C", 0.1667, 0.3333, 0.165], ["C", 0.3333, 0.6667, 0.165], ["C", 0.3333, 0.1667, 0.165], ["C", 0.5, 0.5, 0.165], ["C", 0.6667, 0.8333, 0.165], ["C", 0.5, 1.0, 0.165], ["C", 0.6667, 0.3333, 0.165], ["C", 0.8333, 0.6667, 0.165], ["C", 0.8333, 0.1667, 0.165], ["Si", 1.0, 0.5, 0.2032], ["Si", 0.1667, 0.8333, 0.2032], ["Si", 0.0, 0.0, 0.2032], ["Si", 0.1667, 0.3333, 0.2032], ["Si", 0.3333, 0.6667, 0.2032], ["Si", 0.3333, 0.1667, 0.2032], ["Si", 0.5, 0.5, 0.2032], ["Si", 0.6667, 0.8333, 0.2032], ["Si", 0.5, 1.0, 0.2032], ["Si", 0.6667, 0.3333, 0.2032], ["Si", 0.8333, 0.6667, 0.2032], ["Si", 0.8333, 0.1667, 0.2032], ["C", 0.1667, 0.6667, 0.2159], ["C", 0.3333, 0.0, 0.2159], ["C", 0.1667, 0.1667, 0.2159], ["C", 0.3333, 0.5, 0.2159], ["C", 0.5, 0.8333, 0.2159], ["C", 0.5, 0.3333, 0.2159], ["C", 0.6667, 0.6667, 0.2159], ["C", 0.8333, 0.0, 0.2159], ["C", 0.6667, 0.1667, 0.2159], ["C", 0.8333, 0.5, 0.2159], ["C", 0.0, 0.8333, 0.2159], ["C", 0.0, 0.3333, 0.2159], ["H", 0.1667, 0.6667, 0.2375], ["H", 0.3333, 0.0, 0.2375], ["H", 0.1667, 0.1667, 0.2375], ["H", 0.3333, 0.5, 0.2375], ["H", 0.5, 0.8333, 0.2375], ["H", 0.5, 0.3333, 0.2375], ["H", 0.6667, 0.6667, 0.2375], ["H", 0.8333, 0.0, 0.2375], ["H", 0.6667, 0.1667, 0.2375], ["H", 0.8333, 0.5, 0.2375], ["H", 0.0, 0.8333, 0.2375], ["H", 0.0, 0.3333, 0.2375], ["Ba", 0.0732, 0.6751, 0.8606], ["O", 0.8397, 0.688, 0.5873], ["O", 0.5799, 0.4443, 0.7825], ["O", 0.1698, 0.8172, 0.5854], ["O", 0.7799, 0.8983, 0.8651], ["Ba", 0.3254, 0.2521, 0.7976], ["Ba", 0.3726, 0.4709, 0.9296], ["O", 0.9999, 0.4945, 0.9661], ["O", 0.631, 0.7457, 0.9228], ["O", 0.19, 0.6964, 0.8036], ["O", 0.5352, 0.5308, 0.9681], ["O", 0.5471, 0.1275, 0.7418], ["In", 0.6841, 0.2255, 0.836], ["O", 0.5353, 0.548, 0.8695], ["O", 0.5445, 0.5985, 0.7071], ["In", 0.9511, 0.8443, 0.732], ["In", 0.4152, 0.9676, 0.8713], ["O", 0.6384, 0.0763, 0.8683], ["O", 0.2338, 0.2449, 0.8884], ["O", 0.6622, 0.5351, 0.6501], ["O", 0.9494, 0.1558, 0.9155], ["O", 0.144, 0.9144, 0.6406], ["In", 0.487, 0.1699, 0.9428], ["In", 0.8046, 0.9871, 0.6968], ["O", 0.7155, 0.4301, 0.7124], ["Ba", 0.3562, 0.8632, 0.6253], ["O", 0.8384, 0.2646, 0.642], ["In", 0.0886, 0.2265, 0.735], ["O", 0.3589, 0.7425, 0.8695], ["O", 0.8321, 0.1733, 0.5856], ["O", 0.2892, 0.2403, 0.6738], ["Ba", 0.8227, 0.5042, 0.9288], ["In", 0.6315, 0.3467, 0.7518], ["Ba", 0.5497, 0.6669, 0.6207], ["O", 0.1195, 0.0498, 0.7234], ["Ba", 0.073, 0.3222, 0.6672], ["O", 0.2446, 0.5636, 0.6423], ["In", 0.7206, 0.5951, 0.6886], ["O", 0.4128, 0.0086, 0.9128], ["O", 0.9682, 0.0316, 0.67], ["Ba", 0.1104, 0.0334, 0.9295], ["O", 0.5119, 0.0115, 0.5864], ["Ba", 0.0339, 0.4044, 0.8023], ["O", 0.5169, 0.2773, 0.841], ["O", 0.5153, 0.1303, 0.6379], ["Ba", 0.6773, 0.0096, 0.9227], ["O", 0.837, 0.6583, 0.9684], ["O", 0.9373, 0.7476, 0.6953], ["Ba", 0.0257, 0.3051, 0.8744], ["Ba", 0.851, 0.0229, 0.6214], ["Ba", 0.3942, 0.7546, 0.7041], ["O", 0.3194, 0.1478, 0.5856], ["Ba", 0.7088, 0.5595, 0.8255], ["O", 0.9554, 0.7901, 0.8233], ["In", 0.6794, 0.1922, 0.6093], ["O", 0.8299, 0.1452, 0.8217], ["O", 0.9925, 0.008, 0.5843], ["O", 0.662, 0.3237, 0.9662], ["O", 0.1686, 0.3282, 0.9657], ["Ba", 0.7424, 0.0877, 0.7658], ["O", 0.0797, 0.2249, 0.775], ["Ba", 0.4353, 0.3063, 0.6253], ["In", 0.3286, 0.0586, 0.7353], ["Ba", 0.241, 0.7423, 0.9333], ["O", 0.8263, 0.1633, 0.9668], ["In", 0.3845, 0.866, 0.7888], ["O", 0.6703, 0.3508, 0.5874], ["In", 0.0721, 0.7942, 0.7916], ["O", 0.0025, 0.4989, 0.5858], ["O", 0.2295, 0.9518, 0.8594], ["O", 0.1649, 0.3196, 0.5866], ["In", 0.1384, 0.9722, 0.6022], ["O", 0.2116, 0.4282, 0.7152], ["O", 0.0521, 0.4757, 0.9109], ["O", 0.6146, 0.9223, 0.6773], ["O", 0.5015, 0.0013, 0.9657], ["O", 0.8988, 0.1975, 0.7145], ["In", 0.3824, 0.3854, 0.7048], ["O", 0.784, 0.888, 0.7346], ["In", 0.6675, 0.9423, 0.8365], ["O", 0.5296, 0.0124, 0.8158], ["In", 0.7143, 0.75, 0.9597], ["O", 0.933, 0.9554, 0.9677], ["Ba", 0.627, 0.1797, 0.6827], ["O", 0.3514, 0.6609, 0.9661], ["O", 0.2936, 0.948, 0.6988], ["In", 0.4398, 0.3104, 0.8767], ["In", 0.7202, 0.7194, 0.8878], ["O", 0.6708, 0.8473, 0.5868], ["O", 0.1573, 0.8507, 0.9661], ["O", 0.8617, 0.4314, 0.8407], ["O", 0.3258, 0.1737, 0.9654], ["Ba", 0.5762, 0.6642, 0.7617], ["Ba", 0.9732, 0.509, 0.7282], ["O", 0.4479, 0.8063, 0.7549], ["In", 0.999, 0.3216, 0.9437], ["O", 0.5582, 0.7391, 0.8163], ["Ba", 0.0449, 0.0131, 0.852], ["O", 0.8289, 0.3607, 0.7654], ["O", 0.344, 0.6742, 0.5859], ["O", 0.2486, 0.4135, 0.8313], ["O", 0.4898, 0.4921, 0.5867], ["O", 0.543, 0.3397, 0.9136], ["O", 0.9143, 0.7323, 0.8945], ["Ba", 0.893, 0.5759, 0.6231], ["O", 0.26, 0.9722, 0.7753], ["In", 0.1732, 0.495, 0.6039], ["In", 0.1476, 0.0017, 0.6785], ["In", 0.4028, 0.6092, 0.8457], ["O", 0.9425, 0.698, 0.7587], ["O", 0.3923, 0.2834, 0.7397]]}, "definitions": "The barrier for holes is the channel's valence edge less the insulator's, and that for electrons is the insulator's conduction edge less the channel's. By our own rule, the glass's valence edge passes over one filled level for every 20 anions, which in oxides usually puts it 0.2 to 0.7 eV under the highest, and with nitrogen can put it further. Its conduction edge passes over up to as many empty levels that are spread over fewer than ten atoms.", "notes_on_the_results": {"known_limit": "Against 12 measured cases on GaN and SiC, ten of this method's conduction edges were within about 0.8 eV, as often high as low. MgO's was about 3 eV too low, and that of an oxide of Al and Ti 1.5 eV too high. So a change in the barrier for electrons between insulators was no better than predicting none. "}, "run_times": ["r²SCAN and HSE06 on the channel's crystal (8 atoms): 8 s on 16 vCPUs (Intel Xeon).", "melt, quench and vibrations of the glass with PET-MAD, 6 runs (99 atoms): 1,519 to 2,910 s each on 4 vCPUs (AMD EPYC).", "r²SCAN relaxation of the glass in the DFT code, 6 runs (99 atoms): 321 to 1,071 s each on 16 vCPUs (AMD EPYC, Intel Xeon).", "levels of the glass in the DFT code, once with HSE06 and twice with dielectric-dependent PBE0, 6 runs (99 atoms): 305 to 490 s each on 16 vCPUs (AMD EPYC).", "melt and quench of the insulator on the channel with PET-MAD, 10 runs (279 atoms): 739 to 1,458 s each on 16 vCPUs (AMD EPYC, Intel Xeon).", "r²SCAN relaxation of the stack in the DFT code, 10 runs (375 atoms): 306 to 617 s each on 16 vCPUs (AMD EPYC, Intel Xeon)."]}